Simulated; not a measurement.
{"formula": "CaCu6Au6", "space_group": "Immm", "property": "orbital make-up of the electronic states", "method": {"name": "r²SCAN, with Löwdin's projections of the states", "program": "our DFT code", "known_error": "In our tests on 61 crystals, our DFT code and VASP agreed within 0.05 eV on a centre and 1 point on a share nine times in ten, but another choice of orbitals often changes a share by 10 to 60% of itself, and typically moves a centre by 0.1 eV, or by 0.3 for an early metal's d and 0.7 for a metal's p."}, "notes": ["Our DFT code projects the states on free atoms' orbitals, made orthogonal by Löwdin's method, and our own script averages over energy, so counts and shares are approximate.", "A shell's centre is the mean energy of the middle 80% of its filled states, over all its element's atoms, and its marks are the means around their 10% and 90% points. Its count includes its share of the bonds, so a formally empty shell has one too.", "Energies are from the Fermi level, and states are counted down to −12 eV. A shell may have gaps between its marks, so its centre is a mean and needn't be a level. Weight in a distant band can pull a mark far out, and the centre too.", "Densities of states are of both spins, and are converged to about 5%, except beside narrow peaks and in dips. Those at the Fermi level are averaged over about 0.1 eV, so beside a steep edge they take in its tail.", "The empty d shell of Ca is projected on for the shares, and not for the counts.", "The d shell of Ca is wide enough to take in part of the neighbours' states, so its weight at the Fermi level can be too high.", "These states are calculated without spin–orbit coupling, which would split Au 5d."], "caution": "Some of these results are doubtful; see the notes after them.", "structure": {"cell": {"a": 5.145, "b": 8.851, "c": 8.896}, "sites": [["Ca", "2a", 0, 0, 0], ["Cu", "4j", 0.5, 0, 0.2379], ["Cu", "8k", 0.25, 0.25, 0.25], ["Au", "4g", 0, 0.3417, 0], ["Au", "4h", 0, 0.3143, 0.5], ["Au", "4i", 0, 0, 0.3366]], "relaxed_in": "r²SCAN", "starting_structure": "a calculated one from the Alexandria database"}, "values": {"filled_shells": {"Cu 3d": {"electrons_per_atom": 9.8, "centre_eV": -2.69, "lower_mark_eV": -4.5, "upper_mark_eV": -1.8}, "Au 5d": {"electrons_per_atom": 9.8, "centre_eV": -4.63, "lower_mark_eV": -6.1, "upper_mark_eV": -2.4}}, "states_at_the_fermi_level_per_eV_per_atom": 0.28, "mean_states_per_eV_per_atom_in_ranges_from_the_fermi_level": {"−1.5 to 0 eV": 0.32, "−0.3 to 0 eV": 0.3, "0 to 0.3 eV": 0.28, "0 to 1.5 eV": 0.29}, "shares_at_the_fermi_level_percent": {"Cu 3d": 17, "Au 5d": 12, "Ca 3d": 6, "the rest": 65}, "states_at_the_fermi_level_per_eV_per_atom_of_its_element": {"Ca 3d": 0.23, "Cu 3d": 0.1, "Au 5d": 0.072}}, "ground_state": {"method": "r²SCAN", "program": "our DFT code", "energy_above_hull_meV_per_atom": 3, "magnetic_order": "none"}, "notes_on_the_results": {"notes": ["Within 1.5 eV of the Fermi level the density of states, per eV and atom and averaged over about 0.1 eV, is highest (0.51) at the lower end of that range. Within 1.5 eV of the Fermi level it is lowest (0.27) at +0.85 eV.", "The rest of the states lies in shells that aren't named, such as most elements' outer s, or in no orbital, as between the atoms. At the Fermi level it is so large that the named shells are a poor description. Most metals' empty p shells aren't projected on, so their neighbours' counts and shares take in part of that weight."]}, "run_times": {"this_property": ["Our DFT code, r²SCAN single point with density of states, 2 runs (13 atoms, 8×8×8 k-mesh, 15×15×15 k-mesh for the density of states): 70 to 72 s each on 16 vCPUs (AMD EPYC).", "Of these, the runs added for the analysis of the shells (methods run: r²SCAN) used 19 vCPU-minutes.", "Of these, the runs added for the analysis of the Fermi level (methods run: r²SCAN) used 19 vCPU-minutes.", "A calculation may also rest on runs that weren't added for it."]}}